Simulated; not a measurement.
{"film": "Ni2Al3", "face": "Ni₂Al₃(10-11)", "precursor": "Ni(Me-amd)2", "co_reactants": ["AlCl3", "H2"], "abbreviations": {"HMe-amd": "N,N'-dimethylacetamidine, C4H10N2", "Me-amd": "N,N'-dimethylacetamidinate, C4H9N2"}, "about": "A calculated cycle of thermal atomic layer deposition (ALD), in growth on one face of the film itself, so it says nothing of nucleation on another material. Its values are calculated, and use a measurement only where they say so. The precursor and the process may never have been tried, and volatility wasn't calculated. * marks an adsorbed species, (g) a gas and (s) a solid. Formulas show which atoms are joined, and no multiple bonds.", "caveat": "In rev-vdW-DF2's tests of this slab with Cl, CO and an adatom, a finer k-mesh than the energies' moved an energy of adsorption by up to 0.01 eV (0.9%), a wider cell (where the site was the same) by 0.01 eV (0.9%), and more held layers by 0.04 eV (2.9%), where the percentages are of those energies' mean size.", "series": ["Thermal ALD on Ni₂Al₃(10-11) with AlCl3 and then H2, in which the metal's precursor changes", "Thermal ALD on Ni₂Al₃(10-11) from Ni(Me-amd)2, in which the co-reactant changes", "Thermal ALD from Ni(Me-amd)2 and AlCl3 and then H2, in which the film or its face changes"], "conditions": "Ni(Me-amd)2 at 10 Pa for 2 s, then AlCl3 at 100 Pa for 10 s, then H2 at 100 Pa for 10 s, each followed by 5 s in vacuum. Single AlCl3 units are in equilibrium with larger molecules, which are taken to land as such units with no barrier.", "method": {"slab": "The slab was cut from the crystal at rev-vdW-DF2's lattice (a = 4.023, c = 4.895 Å), and is 8.5 Å thick, with its lowest 56% of atoms held and Al outermost. In rev-vdW-DF2 it had the lowest surface energy of 27 endings of 9 low-index faces that aren't polar, each in its smallest cell, at chemical potentials midway between those of the film's equilibria with its two neighbouring solids.", "dft": "Plane-wave PAW DFT in our DFT code. Each adsorbed fragment and each step was calculated alone on a slab about 11 to 14 Å wide. Learned potentials proposed poses and paths, and rev-vdW-DF2 gave the structures and the adsorbates' harmonic vibrations. r²SCAN+rVV10, optB88-vdW and RPBE are single points on those. optB88-vdW is close kin to rev-vdW-DF2, so their agreement shows little. RPBE has no dispersion, and can leave a molecule unbound on those structures, which acts as a false barrier to its landing, so its kinetics means little for bulky precursors.", "network": "The steps were listed by rule: the loss of each ligand, the scissions of small fragments, chosen transfers of H and of ligands, and the ways to volatile products. A step outside that list may be faster. A metal complex or silane that any of our cycles doses is taken only in the pose in which it lands, even where a step makes it on the face. Some have a form that is lower by 0.2 to about 2 eV, so such a step can be far too slow. A larger ligand breaks down only by the one or two routes that a rough search with the learned potential PET-MAD found easiest, and takes H in one order. That choice matters: for one Ru precursor, adding other cycles' carbon fragments cut the growth 7 to 600 times, and the precursor's own deposition thousands of times. The co-reactant by itself runs on all this cycle's steps, which depend on the precursor's ligands, so its own deposit, and whether growth counts as self-limited, can differ greatly between cycles on one face.", "rates": "Harmonic transition-state theory, on the adsorbates' own modes less a saddle's lowest, with those under 50 cm⁻¹ raised to that, and ideal gases with their full entropy. There's no tunnelling, and equivalent paths count once. Diffusion and a molecule's landing in its adsorbed state are assumed to have no barrier. An atom joins or leaves a solid, with no barrier, as a bare adatom. On a flat face a lone one usually lies well above the solid, so the last ligand may leave more easily at a real step or island. A metal atom can also do so with one of the face's O, as at a kink, and in a further run with one halogen. Either can give etching, which may or may not be real. Where DFT's layers of a compound film's own elements, or of Al or Zn, gather into islands, atoms also pass straight between those and the solids, which can speed etching as well as growth, though a step's values are a lone adatom's. Other atoms first have to leave theirs.", "simulation": "Our own mean-field rate equations, with 15 sites a nm² and nothing fitted to measurements, ran from the clean face for up to 100 cycles. Residues can go on building up for thousands, so even a growth that isn't marked as still changing may later fall, or stop. By-products never return, one with a metal, Si or B but no C or H leaves no faster than its vapour pressure in that functional allows (where it isn't also a reactant, and the calculated solids and 100 Pa of O2 can make it up; RPBE's is often many powers of ten above the others', and can give false etching), and the face keeps its structure. In a cycle, residues stay on top and block the face, and a solid that their chemical potentials favour is only noted. The precursor was also run by itself, on the steps that all its cycles on this face share, and once more with its metal's carbides, nitrides, oxides and phosphides free to grow and one atomic layer of the film within reach. Any carbon of its own can also become graphite, with no barrier, in a third such run, and in no other. In those three its own O, and its N except on a nitride, are crowded as its other fragments are. No other solid has a surface of its own, so the model can miss the growth of an oxide that ends a real window. The cycles ended sooner only where they repeated exactly, or were very slow to integrate. Any others are marked as still changing if their deposit varied by over 5% plus 0.005 atoms a nm² in the last 30, unless they swing. A swing's mean can depend on the time steps. The metal and each calculated compound of the film's two elements can grow, with no barrier to nucleation or to mixing, though a bare metal atom reaches a compound only through its pure solid, and one atomic layer of the earlier film can react in each cycle, or in the whole of a reactant's run by itself. Many windows rest on that depth. Bare foreign adatoms that are under 1e-20 a site name no solid, unless the face also holds islands of them, or bare carbon chains.", "crowding": "A fragment's binding weakens as in DFT's layers of it, or of one with the same two or more atoms other than H, and steeply beyond the densest, which a small cell can make too sharp for a large ligand. Any other, and NH3, is raised by the layer's spreading pressure times its van der Waals footprint, and if it's volatile by at most its binding. Any attraction in DFT's layers is left out, unless single atoms gather into islands. A gas with a calculated vapour pressure counts as volatile above 1e-4 Pa, a sharp switch that can itself start or stop the growth. Only this cycle's own layers lend their curves, so another cycle on this face may crowd the same fragment differently. A molecule that may lie on top of the layer takes almost no room, so one that evaporates slowly can pile up past a layer. A metal complex's saddle is raised as its reactants are, and any other by the mean of its two sides. There are no hydrogen bonds between unlike species, so NH3 and H2O are hindered too much. In 5678 of our rev-vdW-DF2 calculations of a fragment or a saddle in a layer of another, made after this rule was chosen, the mean rise was 0.52 eV, and 0.80 eV by this rule, whose mean error was 0.50 eV (77% of the rises' mean size). 40% of those layers were of O, CO, Cl or F, and 75% on pure metals. A full layer can jam, since a step's products need their whole size in it, which can give a false lack of growth. Growth can be very sensitive to those sizes: making one residue 7% smaller cut one cycle's a hundredfold, and giving fragments that differ only in H their own sizes, in place of one, moved some onsets by over 200 K, in several functionals alike. The model also assumes that H crowds only H, that bare metal atoms crowd only each other, that a co-reactant's own O, N, halogen, Si, B, Al or Zn species crowd only each other (but for O beside a halide or oxide precursor), and that all the rest crowd each other. In DFT's layers those groups do crowd each other. The assumption stands in for a real layer's defects and for reactions on top of it, so the groups' amounts can add up to more than a real face holds. One further run has a single group. Where a layer was calculated in two cells, and its lone fragment binds more strongly in the wider one than in the narrower, that gain is left out, as is any smaller repulsion."}, "checks_against_measurements": ["This model missed our pass mark against published processes (70% of each outcome right, and temperatures within 50 K, better than guessing their median and 75% in order). So did an earlier version, whose cases guided its changes. It ran at its own doses, on flat faces, and is fitted to no case, but wasn't built blind to any. Growth counted, self-limited or not, at any temperature that the paper tried, unless one foreign solid stayed favoured. The figures are rev-vdW-DF2's. Its new cases are too few for a pass. Of 6 processes that grew the metal, it grew it in 3, but all of those are just old cases with one more dose. In 6 that grew an oxide or a nitride, it grew no metal, but nothing else either. For 7 precursors, its temperatures of decomposition were a mean 219 K from the published ones (42% of the absolute temperature; +162 K with its sign), or 120 K (23%; +40 K) if their carbon can become graphite, against 85 K for guessing their median. Many of the published ones are only upper bounds, and one is disputed. On the old cases, which are no test of the changes, it grew the metal in 19 of the 24 that did (RPBE in 4, and rev-vdW-DF2 in 2 if every adsorbate crowds every other), and wrongly in 3 of the 11 that didn't. It was off by 78 K (16%; +58 K) in 18 lowest reported temperatures of growth, against 47 K for guessing, and by 267 K (50%; +255 K) in 8 of decomposition, or 126 K (24%; +37 K) with graphite, against 86 K. Temperatures outside 50 to 650 °C count as those ends, and without graphite 9 of the 15 precursors didn't decompose below 650 °C. Most of the processes that grew the metal burn the ligands of Ru, Rh or Ir, and none confirms the model's growth from a chloride, or of a silicide or an aluminide.", "The model also missed our pass mark on published processes for Co, Cu, Ni, Pt, W and four nitrides, with no silicide or aluminide among them. They were listed beforehand, but the model was then changed after runs on closely related cycles, and a few weren't calculated. In rev-vdW-DF2 it grew the metal in 13 of 15 that did (7 if every adsorbate crowds every other, and 4 in RPBE), though two of those were only a Cu precursor's own decomposition. The count stayed at 13 until more of nitrogen's steps were added, which made it 14, but that came after these results had been seen, so the gain is no test. It grew the metal in just 2 of 12 more that had been set aside as poorer tests. It grew a conducting nitride in 2 of 10 that did, and only from 450 °C. Of 28 that gave an oxide, another nitride or nothing, it wrongly grew the conductor in 11 (4 with that crowding), and nothing in 14. With O₂ or O₃ as the only co-reactant, all 12 processes of Co, Cu, Ni and W really gave oxides, but it gave the metal in 7. It was off by a mean 122 K (23% of the absolute temperature; +89 K with its sign) in 11 lowest reported temperatures of growth, most of all on the nitrides, against 79 K for guessing their median. In 11 temperatures of decomposition, many only bounds and none on Cu or Ni, it was off by 264 K (51%; +264 K), or 135 K (26%; +84 K) with graphite, against 66 K. Those figures count as 650 °C the 2 that didn't grow below that, and the 7 that didn't decompose (1 with graphite).", "Against the tabulated enthalpies of 26 whole reactions of 12 precursors (halides, carbonyls and RuO₄), for each molecule of precursor, the mean absolute error was 1.57 eV (47% of the mean size) in rev-vdW-DF2, 1.59 (47%) in r²SCAN+rVV10, 1.94 (57%) in optB88-vdW and 1.76 (52%) in RPBE. Every one was too far uphill in every method, so the methods' spread doesn't show this error. VASP repeated three of them in all but RPBE, and was a further 0.05 to 0.36 eV uphill (2% to 13% of the error). In rev-vdW-DF2, 93 differences between them of over 0.3 eV (5.1 on average) were 15% off, and 95% had the right sign. So rev-vdW-DF2 missed our pass mark (0.5 eV and 15%). For 3 that burn two precursors' ligands, the mean absolute error was 5.53 eV (8.9% of the mean size) in rev-vdW-DF2, 4.46 (7.1%) in r²SCAN+rVV10, 5.67 (9.1%) in optB88-vdW and 4.88 (7.8%) in RPBE. So rev-vdW-DF2 missed our pass mark (the same).", "Against 15 barriers of small molecules on Ru, Rh, Ir and NiAl, derived from measurements (three are those of functionals that match molecular beams, one of them RPBE), the mean absolute error was 0.41 eV (46% of the mean size) in rev-vdW-DF2, 0.50 (55%) in r²SCAN+rVV10, 0.35 (39%) in optB88-vdW and 0.16 (18%) in RPBE. On average rev-vdW-DF2 put the 7 from the gas 0.56 eV (77%) too low, the 5 splittings on the surface 0.29 eV (31%) too low and the 3 recombinations 0.28 eV (22%) too high. In rev-vdW-DF2, 29 differences between them of over 0.2 eV (0.87 on average) were 58% off, and 86% had the right sign. So rev-vdW-DF2 missed our pass mark (0.2 eV and 25%, with differences under 50% off and 85% right in sign). RPBE met it. Trends between faces are barely tested. No measured case had a halogen, a precursor or a large ligand, or was on Mo or a silicide.", "Against 9 binding energies of H, O and small molecules on Ru, Rh and Ir, derived from measurements, the mean absolute error was 0.33 eV (29% of the mean size) in rev-vdW-DF2, 0.49 (43%) in r²SCAN+rVV10, 0.33 (29%) in optB88-vdW and 0.29 (25%) in RPBE. In rev-vdW-DF2, all of them were too strong. RPBE's error is mostly that of NH₃ and two alkanes, which it binds too weakly or not at all. In rev-vdW-DF2, 7 differences between them of over 0.2 eV (0.61 on average) were 25% off, and 100% had the right sign. So rev-vdW-DF2 missed our pass mark (0.2 eV and 25%, with differences under 50% off and 85% right in sign). Trends between faces are barely tested. No measured case had a halogen, a precursor or a large ligand, or was on Mo or a compound."], "this_network": {"fragments": 66, "steps": {"with a saddle": 99, "with no saddle on their lowest proposed path": 2, "with an estimated top": 1, "dropped, since a fragment of theirs falls apart by itself": 1}, "layers": 16}, "how_steps_are_given": "Each functional's list is the reaction energy and the barrier (electronic, in eV), and log10 of the rate constant per second at 200, 300 and 400 °C. All are for the bare face, and count from reactants that lie apart, so crowding changes them. A rate is the constant times each reactant's coverage, and a landing's is for one site at its dose's pressure. The bonds and the prefactor are rev-vdW-DF2's, and the prefactor goes with the electronic barrier at 300 °C. The lists of fastest steps rank only scissions, chosen transfers and desorption, and not additions or most other reverse steps, which may be faster.", "cycle": {"simulation": "rev-vdW-DF2's at 275 °C", "outcome": "self-limited growth, off the film's composition, with solid C favoured; the precursor by itself deposits more if its residues can form Ni3C (which is unstable to its elements at 300 °C, and so stands for an impure film)", "its last cycle's balance for each Ni atom, to two figures, without traces but with side reactions, which an endless supply of gas can make huge": "Ni(Me-amd)2(g) → Ni(s) + 0.88 CH3NC(CH3)NCH2(g) + 1.1 CH3CHNCH3(g) + 1.1 HCN(g) + 0.97 H2(g)", "doubt": "For its gases to leave at 275 °C, the model's crowding has to weaken their binding: CH3NC(CH3)NCH2's by at least 1.8 eV. On a real face they may stay, or react in another way.", "route": "One closed route along that cycle's net flows, for one unit of Ni. Others run beside it, so its net reaction needn't be the balance. On balance this route takes up no AlCl3 and H2.", "net": {"reaction": "Ni(Me-amd)2(g) → Ni(s) + CH3NC(CH3)NCH2(g) + CH3CHNCH3(g) + HCN(g) + H2(g)", "electronic energy, and free energy at 200, 300 and 400 °C with each gas at 1 bar, in eV": {"rev-vdW-DF2": [2.37, -0.15, -0.59, -1.03], "r²SCAN+rVV10": [2.72, 0.2, -0.25, -0.69], "optB88-vdW": [2.32, -0.2, -0.64, -1.08], "RPBE": [1.7, -0.82, -1.26, -1.71]}, "agreement": "The functionals agree on the sign at 300 °C, where they differ by up to 1.01 eV, or 147% of its mean size.", "by_other_methods": {"about": "Enthalpy at 298 K, partly from measurement. The gases and the solid's free atoms are in each method, in Gaussians, with rev-vdW-DF2's vibrations. The atoms condense by their elements' measured enthalpies of sublimation (CRC Handbook, 2000), and a compound forms from its elements in rev-vdW-DF2. It has no spin–orbit coupling, whose lowering of a heavy atom would put deposition further downhill. No rate or simulation uses it. Against the tabulated enthalpies of 12 reductions of gaseous halides and oxides by H₂, the mean absolute error was 0.46 eV (20% of the mean size) in ωB97M-V, 0.55 (23%) in ωB97M(2) and 0.35 (15%) in CCSD(T). So ωB97M-V missed our pass mark (0.5 eV and 15%). On the 26 reactions by which the slabs' methods were checked, the mean absolute error was 0.72 eV (21% of the mean size) in ωB97M-V, 0.85 (25%) in ωB97M(2) and 0.32 (9.4%) in CCSD(T). On the 3 that burn ligands, the mean absolute error was 1.68 eV (2.7% of the mean size) in ωB97M-V, 1.68 (2.7%) in ωB97M(2) and 0.32 (2.1%) in CCSD(T) (on the 1 that gave a value). No scored case had Rh or Ir. The double hybrid ωB97M(2) can break down on Ni and Co complexes: it gives 4.0 eV for Ni(CO)4 → Ni + 4 CO, over twice CCSD(T)'s 1.9. No scored case had Co.", "enthalpy_at_25_°C_eV": {"CCSD(T)": 2.02, "ωB97M-V": 1.62, "ωB97M(2)": 2.48}}}, "doses": [{"dose": "Ni(Me-amd)2", "sum": "Ni(Me-amd)2(g) → Ni(s) + CH3NC(CH3)NCH2(g) + CH3CHNCH3(g) + HCN(g) + H2(g)", "steps": [{"step": "Ni(Me-amd)2(g) → Ni(Me-amd)2*", "rev-vdW-DF2": [-5.42, 0.0, 3.7, 3.7, 3.7], "r²SCAN+rVV10": [-5.64, 0.0, 3.7, 3.7, 3.7], "optB88-vdW": [-5.56, 0.0, 3.7, 3.7, 3.7], "RPBE": [-3.2, 0.0, 3.7, 3.7, 3.7]}, {"step": "Ni(Me-amd)2* → Ni(Me-amd)* + Me-amd*", "note": "Its lowest proposed path had no saddle. Any further barrier is the height of a pose on that path over the lowest one.", "rev-vdW-DF2": [-1.15, 0.11, 11.2, 11.5, 11.7], "r²SCAN+rVV10": [-1.14, 0.1, 11.4, 11.6, 11.8], "optB88-vdW": [-1.19, 0.08, 11.6, 11.8, 11.9], "RPBE": [-1.51, 0.07, 11.7, 11.8, 12.0], "log10_prefactor": 12.5}, {"step": "Ni(Me-amd)* → Ni(CH3NC(CH3)NCH2)* + H*", "rev-vdW-DF2": [-0.23, 0.66, 7.1, 8.1, 8.8], "r²SCAN+rVV10": [-0.22, 0.59, 7.9, 8.8, 9.4], "optB88-vdW": [-0.29, 0.74, 6.3, 7.4, 8.3], "RPBE": [-0.11, 0.74, 6.3, 7.4, 8.2], "bonds_at_the_saddle": "C–H 1.69 Å", "log10_prefactor": 13.9}, {"step": "Ni(CH3NC(CH3)NCH2)* → Ni* + CH3NC(CH3)NCH2*", "rev-vdW-DF2": [-0.21, 0.67, 5.4, 6.6, 7.5], "r²SCAN+rVV10": [-0.12, 0.78, 4.1, 5.6, 6.6], "optB88-vdW": [-0.25, 0.65, 5.5, 6.7, 7.6], "RPBE": [-0.38, 0.59, 6.2, 7.3, 8.1], "bonds_at_the_saddle": "Ni–N 3.17 Å", "log10_prefactor": 12.5}, {"step": "Me-amd* → CH3CNCH3* + CH3N*", "rev-vdW-DF2": [-0.53, 0.58, 6.9, 7.8, 8.5], "r²SCAN+rVV10": [-0.58, 0.67, 5.9, 7.0, 7.8], "optB88-vdW": [-0.63, 0.51, 7.6, 8.4, 9.0], "RPBE": [-0.17, 0.84, 4.1, 5.6, 6.6], "bonds_at_the_saddle": "N–C 1.96 Å", "log10_prefactor": 12.9}, {"step": "CH3NC(CH3)NCH2* → CH3NC(CH3)NCH2(g)", "rev-vdW-DF2": [4.07, 4.07, -23.0, -15.6, -10.4], "r²SCAN+rVV10": [4.34, 4.34, -25.9, -18.0, -12.5], "optB88-vdW": [4.17, 4.17, -24.0, -16.4, -11.1], "RPBE": [2.93, 2.93, -10.8, -5.6, -1.9], "log10_prefactor": 20.2}, {"step": "CH3N* → CH2N* + H*", "rev-vdW-DF2": [0.03, 0.8, 5.5, 6.8, 7.7], "r²SCAN+rVV10": [-0.03, 0.9, 4.4, 5.9, 6.9], "optB88-vdW": [-0.02, 0.77, 5.8, 7.0, 7.9], "RPBE": [0.1, 0.75, 6.1, 7.2, 8.0], "bonds_at_the_saddle": "C–H 1.70 Å", "log10_prefactor": 13.8}, {"step": "CH2N* → HCN* + H*", "rev-vdW-DF2": [0.16, 1.25, 1.2, 3.3, 4.8], "r²SCAN+rVV10": [0.2, 1.31, 0.7, 2.9, 4.4], "optB88-vdW": [0.07, 1.22, 1.6, 3.6, 5.1], "RPBE": [0.24, 1.31, 0.6, 2.8, 4.4], "bonds_at_the_saddle": "C–H 1.92 Å", "log10_prefactor": 14.4}, {"step": "CH3CNCH3* + H* → CH3CHNCH3*", "rev-vdW-DF2": [-0.03, 0.54, 7.7, 8.7, 9.4], "r²SCAN+rVV10": [0.04, 0.62, 6.9, 8.0, 8.8], "optB88-vdW": [0.02, 0.59, 7.1, 8.2, 9.0], "RPBE": [-0.2, 0.31, 10.2, 10.7, 11.2], "bonds_at_the_saddle": "C–H 1.55 Å", "log10_prefactor": 13.4}, {"step": "CH3CHNCH3* → CH3CHNCH3(g)", "rev-vdW-DF2": [2.3, 2.3, -5.6, -1.4, 1.4], "r²SCAN+rVV10": [2.42, 2.42, -6.9, -2.5, 0.5], "optB88-vdW": [2.39, 2.39, -6.5, -2.2, 0.8], "RPBE": [1.36, 1.36, 4.5, 6.9, 8.5], "log10_prefactor": 18.8}, {"step": "HCN* → HCN(g)", "rev-vdW-DF2": [2.47, 2.47, -8.6, -4.1, -0.9], "r²SCAN+rVV10": [2.66, 2.66, -10.7, -5.8, -2.4], "optB88-vdW": [2.54, 2.54, -9.4, -4.7, -1.5], "RPBE": [1.73, 1.73, -0.8, 2.4, 4.6], "log10_prefactor": 17.6}, {"step": "2 H* → H2*", "rev-vdW-DF2": [0.8, 1.05, 2.4, 4.2, 5.6], "r²SCAN+rVV10": [0.92, 1.19, 0.9, 3.0, 4.5], "optB88-vdW": [0.87, 1.13, 1.5, 3.5, 5.0], "RPBE": [0.73, 1.05, 2.3, 4.2, 5.6], "bonds_at_the_saddle": "H–H 0.92 Å", "log10_prefactor": 13.4}, {"step": "H2* → H2(g)", "rev-vdW-DF2": [0.05, 0.05, 11.5, 11.4, 11.3], "r²SCAN+rVV10": [0.05, 0.05, 11.5, 11.4, 11.3], "optB88-vdW": [0.06, 0.06, 11.3, 11.3, 11.2], "RPBE": [-0.01, 0.0, 12.1, 11.9, 11.8], "log10_prefactor": 11.8}, {"step": "Ni* → Ni(s)", "reaction_energy_eV": {"rev-vdW-DF2": 0.06, "r²SCAN+rVV10": -0.2, "optB88-vdW": 0.13, "RPBE": 0.2}}]}]}, "competing_reactions": {"fastest_steps_of_each_reactant_and_ligand": {"Ni(Me-amd)2*": [{"step": "Ni(Me-amd)2* → Ni(Me-amd)* + Me-amd*", "values": "as above"}, {"step": "Ni(Me-amd)2* → Ni(CH3NC(CH3)NCH2)(Me-amd)* + H*", "rev-vdW-DF2": [-0.66, 1.34, 0.5, 2.8, 4.4], "r²SCAN+rVV10": [-0.62, 1.5, -1.2, 1.4, 3.2], "optB88-vdW": [-0.79, 1.32, 0.7, 3.0, 4.5], "RPBE": [-0.49, 1.32, 0.7, 2.9, 4.5], "bonds_at_the_saddle": "C–H 2.14 Å", "log10_prefactor": 14.5}, {"step": "Ni(Me-amd)2* + H* → Ni(Me-amd)* + HMe-amd*", "note": "Its top is the highest of several saddles.", "rev-vdW-DF2": [-0.62, 1.47, -2.9, -0.3, 1.6], "r²SCAN+rVV10": [-0.59, 1.59, -4.2, -1.4, 0.7], "optB88-vdW": [-0.59, 1.54, -3.7, -0.9, 1.0], "RPBE": [-0.69, 1.74, -5.9, -2.7, -0.5], "bonds_at_the_saddle": "Ni–N 1.99 Å, N–H 1.53 Å", "log10_prefactor": 12.6}, {"step": "Ni(Me-amd)2* → Ni(Me-amd)2(g)", "rev-vdW-DF2": [5.42, 5.42, -35.3, -25.4, -18.4], "r²SCAN+rVV10": [5.64, 5.64, -37.6, -27.3, -20.0], "optB88-vdW": [5.56, 5.56, -36.7, -26.6, -19.4], "RPBE": [3.2, 3.2, -11.6, -5.9, -1.8], "log10_prefactor": 22.3}], "AlCl3*": [{"step": "AlCl3* → AlCl2* + Cl*", "rev-vdW-DF2": [0.09, 0.48, 8.0, 8.9, 9.5], "r²SCAN+rVV10": [0.19, 0.53, 7.4, 8.4, 9.1], "optB88-vdW": [0.11, 0.49, 7.8, 8.7, 9.4], "RPBE": [-0.02, 0.45, 8.2, 9.1, 9.7], "bonds_at_the_saddle": "Al–Cl 3.31 Å", "log10_prefactor": 13.1}, {"step": "AlCl3* → AlCl3(g)", "rev-vdW-DF2": [2.56, 2.56, -10.1, -5.6, -2.4], "r²SCAN+rVV10": [2.66, 2.66, -11.2, -6.4, -3.1], "optB88-vdW": [2.65, 2.65, -11.0, -6.3, -3.0], "RPBE": [1.81, 1.81, -2.1, 1.0, 3.2], "log10_prefactor": 17.0}], "H2*": [{"step": "H2* → H2(g)", "values": "as above"}, {"step": "H2* → 2 H*", "rev-vdW-DF2": [-0.8, 0.24, 8.2, 8.4, 8.6], "r²SCAN+rVV10": [-0.92, 0.27, 7.9, 8.2, 8.4], "optB88-vdW": [-0.87, 0.26, 8.0, 8.3, 8.5], "RPBE": [-0.73, 0.32, 7.3, 7.7, 8.0], "bonds_at_the_saddle": "H–H 0.92 Å", "log10_prefactor": 10.6}], "Me-amd*": [{"step": "Me-amd* → CH3CNCH3* + CH3N*", "values": "as above"}, {"step": "Me-amd* → CH3NC(CH3)NCH2* + H*", "rev-vdW-DF2": [-0.2, 1.17, 0.8, 2.6, 3.9], "r²SCAN+rVV10": [-0.2, 1.26, -0.2, 1.8, 3.2], "optB88-vdW": [-0.27, 1.16, 0.9, 2.7, 4.0], "RPBE": [-0.09, 1.68, -4.6, -1.8, 0.1], "bonds_at_the_saddle": "C–H 1.65 Å", "log10_prefactor": 12.9}]}, "the_precursor_alone": {"about": "One dose and purge of the precursor on the clean face at 400 °C, in rev-vdW-DF2's simulation.", "gases_given_off_less_taken_up_per_nm2": {"H2(g)": 34, "CH3CHNCH3(g)": 34, "Ni(Me-amd)2(g)": -31, "HCN(g)": 30, "CH3NC(CH3)NCH2(g)": 26, "CH3NCCH2(g)": 1.5, "C2H2(g)": 0.14}, "left_on_each_nm2": {"Ni*": 11, "N*": 5.7, "C*": 4.6, "CH*": 0.53, "Al(Me-amd)*": 0.28}, "doubt": "For its gases to leave at 400 °C, the model's crowding has to weaken their binding: CH3NC(CH3)NCH2's by at least 1.3 eV. On a real face they may stay, or react in another way.", "one_of_its_routes": "Ni(Me-amd)2(g) → Ni* + CH3NC(CH3)NCH2(g) + CH3CHNCH3(g) + HCN(g) + H2(g)", "steps": [{"step": "Ni(Me-amd)2(g) → Ni(Me-amd)2*", "values": "as above"}, {"step": "Ni(Me-amd)2* → Ni(Me-amd)* + Me-amd*", "values": "as above"}, {"step": "Ni(Me-amd)* → Ni(CH3NC(CH3)NCH2)* + H*", "values": "as above"}, {"step": "Ni(CH3NC(CH3)NCH2)* → Ni* + CH3NC(CH3)NCH2*", "values": "as above"}, {"step": "Me-amd* → CH3CNCH3* + CH3N*", "values": "as above"}, {"step": "CH3NC(CH3)NCH2* → CH3NC(CH3)NCH2(g)", "values": "as above"}, {"step": "CH3N* → CH2N* + H*", "values": "as above"}, {"step": "CH2N* → HCN* + H*", "values": "as above"}, {"step": "CH3CNCH3* + H* → CH3CHNCH3*", "values": "as above"}, {"step": "CH3CHNCH3* → CH3CHNCH3(g)", "values": "as above"}, {"step": "HCN* → HCN(g)", "values": "as above"}, {"step": "2 H* → H2*", "values": "as above"}, {"step": "H2* → H2(g)", "values": "as above"}]}, "by_thermodynamics": {"about": "Each reactant's most favourable overall reaction by itself or with the film, whatever its rate, among the calculated solids and this network's gases, by rev-vdW-DF2's free energy at 300 °C.", "Ni(Me-amd)2": {"reaction": "5 Ni2Al3(s) + Ni(Me-amd)2(g) → 11 NiAl(s) + 4 AlN(s) + 7/2 C(s) + 9/2 CH4(g)", "electronic energy, and free energy at 200, 300 and 400 °C with each gas at 1 bar, in eV": {"rev-vdW-DF2": [-14.89, -16.93, -17.27, -17.59], "r²SCAN+rVV10": [-16.04, -18.08, -18.42, -18.74], "optB88-vdW": [-15.31, -17.34, -17.68, -18.01], "RPBE": [-13.15, -15.18, -15.52, -15.85]}, "agreement": "The functionals agree on the sign at 300 °C, where they differ by up to 2.90 eV, or 17% of its mean size."}, "AlCl3": {"reaction": "AlCl3(g) → 1/2 [AlCl3]2(g)", "electronic energy, and free energy at 200, 300 and 400 °C with each gas at 1 bar, in eV": {"rev-vdW-DF2": [-0.63, -0.22, -0.14, -0.06], "r²SCAN+rVV10": [-0.72, -0.3, -0.23, -0.15], "optB88-vdW": [-0.65, -0.24, -0.16, -0.08], "RPBE": [-0.46, -0.05, 0.03, 0.11]}, "agreement": "The functionals disagree on the sign at 300 °C, where they differ by up to 0.26 eV, or 186% of its mean size."}, "H2": "none"}, "decomposition_in_the_gas": {"method": "Single points in Gaussian bases in our DFT code, on PBE0-D3(BJ) structures, for the single steps that a search with the learned potential OrbMol-v2 found likeliest. Saddles have transition-state theory's rates, and bonds that break without one a ceiling, from rejoining at every collision. The rates are for 10 Pa of the vapour in 100 Pa of N2, and are forward ones alone, so less is lost where the products rejoin. Surfaces, chains and routes of several steps aren't counted, and can be far faster. Against 5 measured rates of silanes' and aluminium alkyls' eliminations at high pressure, the rates were off by a mean factor of 18.1 in ωB97M-V, 19.8 in PBE0-D3(BJ) and 86.0 in r²SCAN-D4. As free-energy barriers, in ωB97M-V, 8 differences between them of over 0.2 eV (0.68 on average) were 29% off, and 100% had the right sign. So ωB97M-V missed our pass mark (tenfold, with differences under 50% off and 85% right in sign). No transition metal's rate was checked, nor the slowing at low pressure. These rates aren't in the simulation.", "Ni(Me-amd)2": {"fastest_at_400_°C": "Ni(Me-amd)2 → NiH(Me-amd) + CH3NC(CH3)NCH2", "doubts": ["Some of these results are doubtful; see the notes after them."], "log10 of a ceiling on the calculated channels' forward rate per second at 200, 300 and 400 °C": {"ωB97M-V": [-7.4, -2.3, 1.3], "PBE0-D3(BJ)": [-8.8, -3.4, 0.4], "r²SCAN-D4": [-7.5, -3.5, -0.3], "ωB97M(2)": [-10.5, -4.7, -1.8], "CCSD(T)": [-9.3, -5.1, -1.8]}, "notes_on_the_results": {"doubts": ["The fastest channel, Ni(Me-amd)2 → NiH(Me-amd) + CH3NC(CH3)NCH2, needs a change of spin, so its real rate may be lower by many powers of ten.", "ωB97M-V's energy of Ni(Me-amd)2 → NiH(Me-amd) + CH3NC(CH3)NCH2 is 43 kJ/mol below CCSD(T)'s 326 (both electronic), so the main value is unsure.", "The energy of Ni(Me-amd)2 → NiH(Me-amd) + CH3NC(CH3)NCH2 by ωB97M(2) lies 43 kJ/mol outside the other functionals' 283 to 305 (all electronic). Either side may be wrong."]}}, "AlCl3": {"fastest_at_400_°C": "AlCl3 → AlCl2 + Cl", "log10 of a ceiling on the calculated channels' forward rate per second at 200, 300 and 400 °C": {"ωB97M-V": [-40.4, -30.4, -24.0], "PBE0-D3(BJ)": [-38.6, -28.8, -22.6], "r²SCAN-D4": [-38.8, -29.1, -22.9], "ωB97M(2)": [-39.3, -29.6, -23.4], "CCSD(T)": [-39.3, -29.6, -23.4]}, "notes_on_the_results": {"doubts": ["The splitting of Al2Cl6 isn't counted as decomposition. In ωB97M-V, 0.134% of the formula units in 10 Pa are single AlCl3 at 100 °C, and 99.8% at 400 °C. The total lacks their reactions with each other, and the oligomers' own channels."]}}, "H2": {"fastest_at_400_°C": "H2 → 2 H", "log10 of a ceiling on the calculated channels' forward rate per second at 200, 300 and 400 °C": {"ωB97M-V": [-39.8, -31.6, -25.8], "PBE0-D3(BJ)": [-38.0, -30.1, -24.5], "r²SCAN-D4": [-39.4, -31.3, -25.6], "ωB97M(2)": [-39.8, -31.6, -25.8], "CCSD(T)": [-40.2, -31.9, -26.1]}}}}, "simulated_growth": {"about": "Simulated every 25 °C. Growth is the metal's atoms a nm² in the last cycle, and counts from 0.15. It's unlimited, as in chemical vapour deposition, if it's over 30 or if a dose of the precursor by itself still deposits over a quarter as much after 200 to 1,900 s of it, on the shared steps, which lack any traps or routes that this cycle's add. That deposit may then still be changing, by tenfold or more. What one reactant deposits otherwise is named at about that share, and etching is a net loss of the metal. Such rates assume an endless supply of gas. Self-limited growth needn't be saturated, since the cycle may clear the residues that stop a reactant by itself. A window is where growth is self-limited, the metal's share of the deposit is within 9 at.% of the film's, the precursor doesn't go on depositing with its residues, and no foreign solid is named. One is named only if it's favoured at the end of every dose (in unlimited growth, of the precursor's), among the elements and the incomplete set of compounds, nearly all binary, that were calculated. The face also has to hold over one atom a nm² of each of its foreign elements, even if only in whole ligands, so a solid may be favoured within a window too. Of several, the one that gains most for each of its atoms is named, though another may be more stable. All four functionals put every checked deposition from a halide, a carbonyl or RuO4 too far uphill, by about half of its enthalpy's mean size, so a lack of growth, or etching, may be false even where they agree.", "doubt": "Any metal from the precursor by itself grows at this compound face's rates, though it would soon cover the face, so such growth may be false. As the precursor lands, a ligand already lets go of much of its hold on the metal, so its binding includes that, and its first barriers aren't those of the whole molecule. Whether a search finds such a form is partly chance, and can make similar precursors' binding differ by over 2 eV. The precursor's carbon has no sink in the model's main runs, so any that stays shuts the face, and limits the growth by assumption. A lack of deposition by the precursor alone, or a window's upper end, is therefore no sign that it's stable. In the other limit, if its carbon can also become graphite with no barrier, which may be too easy, the precursor alone first goes on depositing at 100 °C in rev-vdW-DF2. Only bare C atoms and chains become graphite, so any other fragments can jam the face, and delay that by over 100 K. Growth counts as self-limited at 225 to 300 °C in rev-vdW-DF2; 400 to 475 °C in RPBE, though it's unlimited at a lower temperature. Only thresholds tell the two apart, so it may still rise in step with the dose. At 100 °C in RPBE, where no growth is given, Ni starts to deposit within 200 more cycles, though perhaps not as the pure film. A functional was run so long at one temperature at most, so growth may start late at others too. Near or below the simulated amounts of C* and N*, DFT's layers rebuild the face or react, so their saturation is unsure, and a real face may go on reacting.", "rev-vdW-DF2": {"outcomes": {"50 to 75 °C": "no growth of Ni2Al3, with solid AlN favoured", "100 °C": "unlimited growth, off the film's composition, with solid C favoured", "125 to 200 °C": "no growth of Ni2Al3, with solid C favoured", "225 to 250 °C": "self-limited growth, off the film's composition, with solid C favoured", "275 °C": "self-limited growth, off the film's composition, with solid C favoured; the precursor by itself deposits more if its residues can form Ni3C (which is unstable to its elements at 300 °C, and so stands for an impure film)", "300 °C": "self-limited growth, off the film's composition, with solid AlN favoured", "325 to 600 °C": "no growth of Ni2Al3, with solid AlN favoured", "625 °C": "no growth of Ni2Al3", "650 °C": "etching"}, "°C": [100, 150, 200, 250, 300, 350, 400], "Ni in a cycle": [0.78, 0.099, 0.12, 1.3, 0.72, 0, 0], "Al in a cycle": [0, 0, 0, 0, 0, 0.012, 0], "Ni from the precursor alone, with no sink for its carbon": [0.44, 0.015, 0, 0, 0.019, 0.026, 0.023], "the same if its residues can form solids": [0.44, 0.015, 0, 0.19, 0.076, 0, 0], "Ni from the precursor alone, if its residues can form solids, and its carbon graphite, with no barrier": [0.44, 0.015, 0, 0.19, 0.076, 0, 0], "still_changing_in_the_last_cycle": "50, 100 to 175, 225 to 350 and 400 °C", "earlier_cycles_that_did_grow_where_the_last_doesn't,_if_ten_or_more": {"75 °C": 16, "125 °C": 63, "150 °C": 81, "175 °C": 53, "200 °C": 26, "325 °C": 83, "350 °C": 43, "375 °C": 26, "400 °C": 19}, "C left in broken ligands by its first dose": [11, 5.0, 5.2, 5.2, 4.8, 4.9, 5.2], "at_75_°C_where_the_cycles_give_no_growth": {"left_on_each_nm2": {"Ni*": 11, "CH2N*": 6.6, "NiCl2*": 3.6, "H*": 2.0}, "most_limiting_step": "CH2N* → HCN* + H*, in the dose and purge of AlCl3. Its barrier on the bare face is 1.25 eV. Made ten times faster both ways, it raises the growth a few cycles later from 0.0032 to 0.41, the most of 14 tried that pile up no residue. Over the last 20 of 200 more cycles the mean growth is 0.46 with that haste, and 0.1 without."}}, "r²SCAN+rVV10": {"outcomes": {"50 to 100 °C": "no growth of Ni2Al3, with solid AlN favoured", "125 to 225 °C": "no growth of Ni2Al3, with solid C favoured", "250 to 325 °C": "self-limited growth, off the film's composition, with solid C favoured", "350 to 650 °C": "no growth of Ni2Al3, with solid AlN favoured"}, "°C": [100, 150, 200, 250, 300, 350, 400], "Ni in a cycle": [0.061, 0, 0, 0.3, 0.32, 0.14, 0.0075], "Al in a cycle": [0, 0, 0, 0, 0, 0, 0.011], "Ni from the precursor alone, with no sink for its carbon": [0, 0.0052, 0, 0, 0, 0.024, 0.02], "Ni from the precursor alone, if its residues can form solids, and its carbon graphite, with no barrier": [0, 0.0052, 0, 0, 0.021, 0.043, 0.016], "still_changing_in_the_last_cycle": "100 to 125 and 225 to 650 °C", "earlier_cycles_that_did_grow_where_the_last_doesn't,_if_ten_or_more": {"125 °C": 28, "150 °C": 10, "350 °C": 97, "375 °C": 62, "400 °C": 45}, "C left in broken ligands by its first dose": [14, 12, 5.3, 5.3, 4.9, 4.8, 4.9], "at_225_°C_where_the_cycles_give_no_growth": {"left_on_each_nm2": {"N*": 5.5, "CH2*": 3.8, "NiCl2*": 3.6, "Ni*": 1.4}, "most_limiting_step": "CH2N* → HCN* + H*, in the dose and purge of Ni(Me-amd)2. Its barrier on the bare face is 1.31 eV. Made ten times faster both ways, it raises the growth a few cycles later from 0.0042 to 0.0076, the most of 1 tried that pile up no residue. Over the last 20 of 200 more cycles the mean growth is 0.18 with that haste, and 0.041 without."}}, "optB88-vdW": {"outcomes": {"50 to 75 °C": "no growth of Ni2Al3, with solid AlN favoured", "100 to 225 °C": "no growth of Ni2Al3, with solid C favoured", "250 to 300 °C": "self-limited growth, off the film's composition, with solid C favoured", "325 to 550 °C": "no growth of Ni2Al3, with solid AlN favoured", "575 to 600 °C": "no growth of Ni2Al3", "625 to 650 °C": "etching"}, "°C": [100, 150, 200, 250, 300, 350, 400], "Ni in a cycle": [0.023, 0, 0.011, 0.22, 0.15, 0.013, 0], "Al in a cycle": [0, 0, 0, 0, 0, 0, 0.021], "Ni from the precursor alone, with no sink for its carbon": [0.024, 0, 0, 0, 0.0082, 0, 0.006], "Ni from the precursor alone, if its residues can form solids, and its carbon graphite, with no barrier": [0.024, 0, 0, 0.019, 0.021, 0, 0], "still_changing_in_the_last_cycle": "225 to 350, 425, 475 and 575 °C", "earlier_cycles_that_did_grow_where_the_last_doesn't,_if_ten_or_more": {"100 °C": 10, "125 °C": 11, "325 °C": 74, "350 °C": 42, "375 °C": 25, "400 °C": 19}, "C left in broken ligands by its first dose": [9.7, 5.1, 5.3, 5.3, 5.0, 4.9, 5.3], "at_225_°C_where_the_cycles_give_no_growth": {"left_on_each_nm2": {"Ni*": 8.6, "N*": 5.7, "CH2*": 4.5, "NiCl2*": 3.5}, "most_limiting_step": "CH2N* → HCN* + H*, in the dose and purge of Ni(Me-amd)2. Its barrier on the bare face is 1.22 eV. Made ten times faster both ways, it raises the growth a few cycles later from 0.049 to 0.081, the most of 14 tried that pile up no residue. Over the last 20 of 200 more cycles the mean growth is 0.41 with that haste, and 0.062 without."}}, "RPBE": {"outcomes": {"50 to 100 °C": "no growth of Ni2Al3, with solid AlN favoured", "125 °C": "unlimited growth, off the film's composition, with solid C favoured", "150 to 375 °C": "no growth of Ni2Al3, with solid C favoured", "400 °C": "self-limited growth, off the film's composition, with solid C favoured", "425 to 475 °C": "self-limited growth, off the film's composition", "500 °C": "no growth of Ni2Al3", "525 to 575 °C": "etching, with solid AlN favoured", "600 to 650 °C": "etching; a dose converts or removes nearly all of the main solid within reach, so the amounts may depend on that assumed depth"}, "°C": [100, 150, 200, 250, 300, 350, 400], "Ni in a cycle": [0.025, 0, 0, 0, -0.014, 0.023, 0.3], "Al in a cycle": [0, 0, 0, 0, -0.021, -0.035, 0], "Ni from the precursor alone, with no sink for its carbon": [0.37, 0, 0, 0, 0, 0, 0], "Ni from the precursor alone, if its residues can form solids, and its carbon graphite, with no barrier": [0.37, 0, 0, 0, 0, 0, 0.017], "still_changing_in_the_last_cycle": "100 to 125 and 325 to 500 °C", "earlier_cycles_that_did_grow_where_the_last_doesn't,_if_ten_or_more": {"175 °C": 14}, "C left in broken ligands by its first dose": [5.8, 3.6, 3.8, 4.6, 3.7, 3.0, 2.9], "at_100_°C_where_the_cycles_give_no_growth": {"left_on_each_nm2": {"Ni*": 8.3, "NiCl2*": 3.6, "CH2N*": 3.3, "N*": 1.7}, "Ni in a cycle, as the mean of the last 20 of 200 more": 1.1, "most_limiting_step": "CH2N* → HCN* + H*, in the dose and purge of AlCl3. Its barrier on the bare face is 1.31 eV. Made ten times faster both ways, it raises the growth a few cycles later from 0.031 to 0.5, the most of 13 tried that pile up no residue. Over the last 20 of 200 more cycles the mean growth is 11 with that haste, and 1.1 without."}}, "rev-vdW-DF2, if every adsorbate crowds every other": {"50 to 175 °C": "no growth of Ni2Al3, with solid AlN favoured", "200 to 300 °C": "no growth of Ni2Al3, with solid C favoured", "325 to 625 °C": "no growth of Ni2Al3, with solid AlN favoured", "650 °C": "no growth of Ni2Al3"}, "rev-vdW-DF2, if a metal atom can join or leave the film with one halogen, as at a kink": {"50 to 75 °C": "no growth of Ni2Al3, with solid AlN favoured", "100 °C": "unlimited growth, off the film's composition, with solid C favoured", "125 to 200 °C": "no growth of Ni2Al3, with solid C favoured", "225 to 250 °C": "self-limited growth, off the film's composition, with solid C favoured", "275 °C": "self-limited growth, off the film's composition, with solid C favoured; the precursor by itself deposits more if its residues can form Ni3C (which is unstable to its elements at 300 °C, and so stands for an impure film)", "300 °C": "self-limited growth, off the film's composition, with solid AlN favoured", "325 to 600 °C": "no growth of Ni2Al3, with solid AlN favoured", "625 °C": "no growth of Ni2Al3", "650 °C": "etching"}}, "one_simulated_cycle": {"about": "Cycle 100 of rev-vdW-DF2's simulation at 275 °C, on each nm². Only the largest amounts are given.", "doses": [{"dose": "Ni(Me-amd)2", "gases_given_off_less_taken_up": {"H2(g)": 1.0, "CH3CHNCH3(g)": 1.0, "HCN(g)": 0.98, "Ni(Me-amd)2(g)": -0.89, "CH3NC(CH3)NCH2(g)": 0.79}, "left_after_its_purge": {"Ni*": 12, "N*": 11, "NiCl2*": 3.7, "CH*": 0.85, "CH2*": 0.3, "Cl*": 0.072}, "change_in_solids": {"Ni(s)": 0.89}}, {"dose": "AlCl3", "gases_given_off_less_taken_up": {"H2(g)": 0.1}, "left_after_its_purge": {"Ni*": 12, "N*": 11, "NiCl2*": 3.7, "CH*": 1.0, "CH2*": 0.11, "Cl*": 0.072}, "change_in_solids": {}}, {"dose": "H2", "gases_given_off_less_taken_up": {"H2(g)": -0.24, "CH3(g)": 0.013, "CH4(g)": 0.0057}, "left_after_its_purge": {"Ni*": 12, "N*": 11, "NiCl2*": 3.7, "CH*": 0.62, "CH2*": 0.51, "Cl*": 0.072}, "change_in_solids": {}}], "atoms_still_piling_up_in_each_cycle": {"N": 0.019}}, "simulated_window_up_to_400_°C": {"rev-vdW-DF2": "none", "r²SCAN+rVV10": "none", "optB88-vdW": "none", "RPBE": "none", "agreement": "No functional has one.", "rev-vdW-DF2, if every adsorbate crowds every other": "none", "rev-vdW-DF2, if a metal atom can join or leave the film with one halogen, as at a kink": "none", "self-limited growth, without the window's other conditions": {"rev-vdW-DF2": "225 to 300 °C", "r²SCAN+rVV10": "250 to 325 °C", "optB88-vdW": "250 to 300 °C", "RPBE": "400 °C"}}}